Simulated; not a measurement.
{"formula": "CsK2CeBr8", "space_group": "P2/m", "property": "plasma frequency and Fermi velocity", "method": {"name": "r²SCAN+rVV10", "program": "The DFT code and BoltzTraP2 26.3.1", "known_error": "In our tests on 28 metals, its plasma frequencies missed the measured ones by 13% in the median and were mostly too high, most of all in the magnets Fe and FeSn, at 1.7 and 2.6 times the measured."}, "notes": ["BoltzTraP2 interpolated the bands from 13796 irreducible k-points. The sums over the Fermi surface are at 300 K, without spin–orbit coupling. The plasma frequency is Drude's, unscreened. All electrons are taken to have one mean free path λ, which isn't calculated. Correlations that make electrons heavier are left out.", "Where Ce's 4f states lie at the Fermi level, their correlation can make the real velocity and plasma frequency far lower.", "The remaining notes are on the crystal's structure and ground state.", "r²SCAN leaves the 4f electron of trivalent Ce at the Fermi level, which can make an insulator a metal. A partly filled 4f shell has several states in r²SCAN, and a calculation can end in one that is up to 0.1 eV per atom above the lowest."], "caution": "Some of these results are doubtful; see the notes after them.", "structure": {"cell": {"a": 5.916, "b": 7.537, "c": 9.622, "beta": 107.67}, "sites": [["Cs", "1a", 0, 0, 0], ["K", "2n", 0.3428, 0.5, 0.6852], ["Ce", "1g", 0.5, 0, 0.5], ["Br", "2m", 0.3819, 0, 0.76], ["Br", "2n", 0.2464, 0.5, 0.9998], ["Br", "4o", 0.1815, 0.2648, 0.3672]], "relaxed_in": "r²SCAN+rVV10", "starting_structure": "a calculated one from the Alexandria database"}, "values": {"plasma_frequency_eV": 2.03, "rms_fermi_velocity_1e5_m_per_s": 6.03, "resistivity_times_mean_free_path_1e-16_ohm_m2": 129, "lowest_plasma_frequency_eV": 0.04, "highest_plasma_frequency_eV": 3.51, "resistivity_times_mean_free_path_along_best_axis_1e-16_ohm_m2": 43.7, "resistivity_times_mean_free_path_along_worst_axis_1e-16_ohm_m2": null}, "ground_state": {"method": "r²SCAN+rVV10", "program": "dft", "energy_above_hull_meV_per_atom": 29, "magnetic_order": "none"}, "notes_on_the_results": {"notes": ["The plasma frequency is 3.51 eV along a, 0.23 along b and 0.04 normal to the ab plane, with a root mean square of 2.03. On their own k-mesh, these sums have 0.15 states per eV and atom at the Fermi level.", "The resistivity times λ is 43.7 × 10⁻¹⁶ Ω m² along a, 3000 along b and 43000 normal to the ab plane, with a harmonic mean of 129. A product of over 999 isn't given as a value, since it is only rough, and the k-mesh's noise can make it far too low.", "The figures for some directions aren't settled, since a plasma frequency differs by 0.20 eV between the two densest k-meshes that were used.", "A plasma frequency under 0.2 eV may be mostly the k-mesh's noise.", "Its free electrons move almost only along one direction. Such a metal often opens a gap by a Peierls distortion, which needs a larger cell or less symmetry than the relaxation allows.", "The remaining notes are on the crystal's structure and ground state.", "The crystal's relaxation began in space group P-1 with 12 atoms in the primitive cell, and ended within 0.03 Å of the higher symmetry of space group P2/m.", "In our runs, under 1% of the halogen-rich crystals that began from a measured structure were metals without moments. So the real crystal may distort, split its valences or take moments, and have a gap, though HSE06 seldom opened one in such a metal's own structure."]}, "run_times": {"this_property": ["r²SCAN+rVV10 single point with band energies, 26 runs (12 atoms, 128 k-points): from 8 s (bands at 106 k-points) to 1.7 min (bands at 1,254 k-points) on 16 vCPUs, summing to 20 min.", "BoltzTraP2, band interpolation and Boltzmann transport, 4 runs (12 atoms, 7 bands): from 5 s (106 irreducible k-points) to 30 s (2,158 irreducible k-points) on 4 vCPUs (Intel Xeon), summing to 48 s.", "BoltzTraP2, band interpolation and Boltzmann transport, 2 runs (12 atoms, 7 bands): 79 s (6,404 irreducible k-points) and 7.0 min (13,796 irreducible k-points) on 32 vCPUs (AMD EPYC).", "Together these used 9.9 vCPU-hours."]}}